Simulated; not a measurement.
{"formula": "LaPtGe", "space_group": "I4_1md", "property": "thermal expansion", "method": {"name": "the quasi-harmonic approximation to first order (Grüneisen's relation), by finite displacements in r²SCAN", "program": "The DFT code for the forces and stresses, with our own scripts for the phonons and their sums", "known_error": "In our test of r²SCAN on 24 metals, mostly elements, the mean coefficient near 300 K was typically 10% from the measured one, and nine in ten were within 27%, while along an axis r²SCAN and PBEsol differed by up to 7 × 10⁻⁶/K in seven metals, and by 17 in a layered one."}, "notes": ["The phonons are frozen waves at 9 special wavevectors, in supercells of up to 24 atoms, with the crystal pulled and pushed by up to 0.8%.", "The modes and the stiffness are kept as at 0 K, so above 300 K a real crystal's coefficient usually rises further than these do.", "The full quasi-harmonic approximation, which lets the crystal soften as it swells, is no surer than the first order. Here the full approximation takes each frequency as a straight line in the strain. In our test on seven cubic crystals, a fifth to a third of its rise over the first-order value came from that simplification.", "The listed modes are at the volume of 0 K, and their Grüneisen parameters are for pressure from all sides. A single mode's is less sure than a group's, above all at a low frequency.", "In a metal the axes are much less sure than their mean.", "Left out are defects, melting and other changes of phase, and any anharmonicity beyond the modes' shift with strain.", "A mean coefficient is over the directions, and at one temperature unless a range is named. The bulk moduli are Reuss's bound. Those at 0 and 300 K are the static lattice's at those temperatures' volumes, so they have only the softening that comes from swelling. The modes are grouped by frequency, and their Grüneisen parameters are weighted by heat capacity. Those, the thermal pressures and any compliances are at the volume of 0 K with zero-point motion, and the mean coefficient is the thermal pressure over three times the modulus there.", "Wavevectors q are in the reciprocal axes of the conventional cell.", "The values leave out spin–orbit coupling."], "structure": {"cell": {"a": 4.289, "c": 15.044}, "sites": [["La", "4a", 0, 0, 0], ["Pt", "4a", 0, 0, 0.4146], ["Ge", "4a", 0, 0, 0.5808]], "relaxed_in": "r²SCAN", "starting_structure": "a calculated one from the Materials Project"}, "values": {"mean_linear_expansion_at_300_K_1e-6_per_K": 9.6, "expansion_by_axis_at_300_K_1e-6_per_K": {"a": 12.0, "b": 12.0, "c": 4.8}, "thermal_pressure_by_axis_at_300_K_MPa_per_K": {"a": 3.0, "b": 3.0, "c": 3.0}, "compliances_at_0_K_per_TPa": {"S11 + S12": 7.92, "S13": -4.01, "S33": 9.66}, "mean_linear_expansion_by_temperature_1e-6_per_K": {"100 K": 7.6, "200 K": 9.2, "300 K": 9.6, "400 K": 9.8, "500 K": 9.9, "700 K": 10.0, "1000 K": 10.1, "1300 K": 10.2}, "mean_linear_expansion_from_300_to_1000_K_1e-6_per_K": 9.9, "fully_quasi_harmonic_expansion_at_300_K_1e-6_per_K": 10.1, "electrons_part_of_expansion_1e-6_per_K": 0.1, "mean_gruneisen_parameter_at_300_K": 1.72, "mean_frequency_by_third_of_the_modes_cm-1": {"lowest": 61, "middle": 93, "highest": 183}, "gruneisen_parameter_by_third_of_the_modes": {"lowest": 1.2, "middle": 2.0, "highest": 2.0}, "part_of_mean_expansion_by_third_of_the_modes_1e-6_per_K": {"lowest": 2.2, "middle": 3.7, "highest": 3.6}, "thermal_pressure_at_300_K_MPa_per_K": 3.0, "zero_point_swelling_percent_of_volume": 0.26, "volume_at_300_K_Å3_per_atom": 23.27, "density_at_300_K_g_per_cm3": 9.67, "static_bulk_modulus_GPa": 107, "bulk_modulus_at_0_K_GPa": 106, "bulk_modulus_at_300_K_GPa": 103, "heat_capacity_at_constant_pressure_at_300_K_J_per_K_mol_atoms": 25.0, "specific_heat_at_300_K_J_per_g_K": 0.184, "electrons_part_of_heat_capacity_J_per_K_mol_atoms": 0.4, "calculated_wavevectors": [{"at": "q = (0, 0, 1/2)", "percent_of_zone": 6.2, "modes_as_cm-1_and_gruneisen_parameter": [[19, 1.5], [19, 1.5], [46, 1.5], [51, 2.4], [51, 2.4], [70, 1.6], [70, 1.6], [93, 2.4], [93, 2.4], [93, 2.2], [94, 2.0], [111, 1.7], [123, 1.5], [123, 1.5], [204, 1.99], [207, 2.19], [224, 2.04], [224, 2.04]]}, {"at": "q = (1/4, 0, 1/4)", "percent_of_zone": 12.5, "modes_as_cm-1_and_gruneisen_parameter": [[34, 1.3], [37, 1.9], [60, 1.3], [65, 2.3], [68, 1.0], [73, 1.6], [78, 1.5], [86, 2.1], [89, 1.7], [89, 2.4], [92, 2.2], [114, 2.2], [117, 1.5], [123, 1.8], [205, 2.04], [211, 2.11], [223, 2.03], [224, 2.0]]}, {"at": "q = (1/4, 0, 3/4)", "percent_of_zone": 12.5, "modes_as_cm-1_and_gruneisen_parameter": [[43, 1.0], [45, 1.9], [57, 1.0], [58, 2.0], [70, 0.7], [71, 1.8], [81, 2.2], [86, 2.0], [88, 2.7], [91, 1.9], [96, 2.2], [109, 2.0], [117, 1.4], [120, 1.8], [201, 2.11], [210, 2.11], [223, 2.03], [225, 2.02]]}, {"at": "q = (1/2, 0, 0)", "percent_of_zone": 12.5, "modes_as_cm-1_and_gruneisen_parameter": [[47, 0.3], [58, 1.7], [62, 2.2], [71, 1.3], [74, 1.2], [75, 0.5], [77, 2.5], [79, 1.9], [81, 2.5], [93, 2.1], [107, 1.3], [108, 2.1], [112, 2.2], [120, 2.2], [200, 2.1], [219, 2.06], [222, 2.0], [223, 2.02]]}, {"at": "q = (1/4, 1/4, 1/2)", "percent_of_zone": 12.5, "modes_as_cm-1_and_gruneisen_parameter": [[47, 0.4], [49, 1.5], [63, 1.6], [65, 1.1], [71, 1.2], [74, 1.0], [82, 2.1], [87, 2.0], [91, 2.1], [93, 2.1], [97, 1.9], [112, 1.7], [112, 2.3], [118, 2.0], [206, 1.98], [208, 2.16], [221, 2.07], [227, 2.02]]}, {"at": "q = (1/4, 1/4, 0)", "percent_of_zone": 6.2, "modes_as_cm-1_and_gruneisen_parameter": [[44, 0.0], [45, 1.7], [64, 1.3], [69, 0.8], [70, 1.7], [73, 1.2], [83, 1.8], [88, 1.9], [91, 2.7], [93, 2.2], [96, 1.5], [110, 1.5], [113, 2.5], [120, 2.0], [206, 1.93], [211, 2.21], [218, 2.05], [228, 2.0]]}, {"at": "q = (1/4, 1/4, 1)", "percent_of_zone": 6.2, "modes_as_cm-1_and_gruneisen_parameter": [[53, 1.3], [53, 1.3], [58, 1.4], [58, 1.4], [73, 0.7], [73, 0.7], [84, 2.1], [84, 2.1], [91, 2.0], [91, 2.0], [106, 2.1], [106, 2.1], [116, 2.0], [116, 2.0], [206, 2.08], [206, 2.08], [224, 2.05], [224, 2.05]]}, {"at": "q = (1/2, 1/4, 1/4)", "percent_of_zone": 25.0, "modes_as_cm-1_and_gruneisen_parameter": [[52, 0.2], [60, 1.3], [64, 0.6], [66, 0.6], [72, 1.3], [78, 1.8], [81, 1.4], [86, 2.1], [90, 1.8], [94, 2.1], [99, 1.8], [110, 2.3], [115, 2.3], [118, 2.2], [202, 2.06], [213, 2.08], [221, 2.06], [227, 2.03]]}, {"at": "q = (1/2, 1/2, 1/2)", "percent_of_zone": 6.2, "modes_as_cm-1_and_gruneisen_parameter": [[54, 0.1], [54, 0.1], [71, 0.0], [71, 0.0], [73, 0.7], [73, 0.7], [90, 2.4], [90, 2.4], [92, 2.0], [92, 2.0], [105, 2.0], [105, 2.0], [115, 2.5], [115, 2.5], [207, 2.08], [207, 2.08], [225, 2.05], [225, 2.05]]}]}, "measured": ["Measured: bulk modulus 144 GPa (tetragonal, non-centrosymmetric ordered alpha-ThSi2 type, 300 K, high-pressure synchrotron powder XRD)."], "ground_state": {"method": "r²SCAN", "program": "dft", "energy_above_hull_meV_per_atom": 0, "magnetic_order": "none"}, "notes_on_the_results": {"notes": ["As a check, a set that samples the zone more coarsely (3 special wavevectors, in supercells of up to 24 atoms) gives a mean coefficient of 9.6 × 10⁻⁶/K and a mean Grüneisen parameter of 1.73, both at 300 K. Along an axis the two sets' coefficients differ by up to 0.1 × 10⁻⁶/K. Both sets were chosen by the learned potentials PET-MAD and PET-OMat, which give 15.0 and 12.8 × 10⁻⁶/K for the mean coefficient at 300 K, on structures that the potentials relaxed and DFT didn't.", "In the coarser set of wavevectors, the Grüneisen parameters of the groups of modes differ by up to 0.04, and their mean frequencies by up to 1%.", "Modes with a negative Grüneisen parameter cancel under 1% of what the rest adds to the mean coefficient. In the coarser set that share is 0%.", "In DFT the crystal has no imaginary mode at the wavevectors that were calculated for these numbers, near the volume that zero-point motion gives it. The electrons are smeared by 0.25 eV, which can hide an instability that comes from states near the Fermi level. The crystal is stable throughout the zone in the learned potentials PET-MAD and PET-OMat, on structures that the potentials relaxed and DFT didn't.", "A separate calculation of its harmonic spectrum, by frozen waves, found no imaginary mode at its own wavevectors."]}, "run_times": {"this_property": ["The learned potential PET-MAD, relaxation, and quasi-harmonic phonons in supercells (6-atom unit cell): 1.8 min on 4 vCPUs (AMD EPYC).", "The learned potential PET-OMat, relaxation, and quasi-harmonic phonons in supercells (6-atom unit cell): 84 s on 4 vCPUs (AMD EPYC).", "r²SCAN single point, 14 runs (6 atoms, 800 k-points): 22 to 31 s each on 4 vCPUs (AMD EPYC), summing to 6.2 min.", "r²SCAN single point, 292 runs (24 atoms): from 22 s (56 k-points) to 70 s (60 k-points) on 16 vCPUs (AMD EPYC), summing to 3.1 h.", "Together these used 51 vCPU-hours."]}}